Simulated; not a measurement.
{"formula": "Pd3AgAu4", "space_group": "C2/m", "property": "Bader charges", "method": {"name": "r²SCAN, with Bader's analysis of the density", "program": "our DFT code", "known_error": "In our tests on over 100 crystals, our DFT code's and VASP's mean charges of an element differed by 0.01 e in the median, and by about 0.3 e at most, in perchlorates, where our DFT code's match a calculation with all the electrons."}, "notes": ["Sites are numbered by element in the order of the structure's list, and are given only where an element's atoms differ by 0.05 e or more.", "A Bader charge is not an oxidation state: in a salt it's usually smaller, and in an alloy it also counts how the atoms share the space.", "Our own script averages the atoms' charges, and gives any maximum of the density on a bond between two like atoms of a non-metal or metalloid to those atoms.", "Electrons between the atoms, as in an electride, count as an atom's unless the density has a maximum there.", "The values leave out spin–orbit coupling."], "caution": "The crystal's structure or ground state is in some doubt; see the notes after the results.", "values": {"mean_charges_e": {"Pd": 0.01, "Ag": 0.18, "Au": -0.05}, "charges_of_unlike_sites_e": {"Au1": -0.01, "Au2": -0.09}, "mean_basin_volumes_Å3": {"Pd": 15.7, "Ag": 15.5, "Au": 17.3}}, "structure": {"cell": {"a": 18.664, "b": 2.879, "c": 4.912, "beta": 93.9}, "sites": [["Pd", "2a", 0, 0, 0], ["Pd", "4i", 0.1248, 0, 0.379], ["Ag", "2d", 0, 0.5, 0.5], ["Au", "4i", 0.2504, 0, 0.7489], ["Au", "4i", 0.3781, 0, 0.1203]], "relaxed_in": "r²SCAN", "starting_structure": "a calculated one from the Alexandria database"}, "ground_state": {"method": "r²SCAN", "program": "our DFT code", "energy_above_hull_meV_per_atom": 31, "magnetic_order": "none"}, "notes_on_the_results": {"notes": ["The remaining notes are on the crystal's structure and ground state.", "Another structure of this formula, one from OQMD in space group I4/mmm, lies 26 meV per atom below the crystal."]}, "run_times": {"this_property": ["Our DFT code, r²SCAN single point with Bader charges (8 atoms, 720 k-points): 21 s on 16 vCPUs (Intel Xeon)."]}}